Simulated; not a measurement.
{"formula": "NaPaBr6", "space_group": "C2/m", "property": "Bader charges", "method": {"name": "r²SCAN+rVV10, with Bader's analysis of the density", "program": "our DFT code", "known_error": "In our tests on over 100 crystals, our DFT code's and VASP's mean charges of an element differed by 0.01 e in the median, and by about 0.3 e at most, in perchlorates, where our DFT code's match a calculation with all the electrons."}, "notes": ["A Bader charge is not an oxidation state: in a salt it's usually smaller, and in an alloy it also counts how the atoms share the space.", "Our own script averages the atoms' charges, and gives any maximum of the density on a bond between two like atoms of a non-metal or metalloid to those atoms.", "The values leave out spin–orbit coupling.", "The remaining notes are on the crystal's structure and ground state.", "Few compounds of Pa have been made, so a missing competing phase is likelier than usual.", "Where empty 5f levels set the gap, that in r²SCAN+rVV10 can be far narrower than a hybrid functional's, and we haven't tested it against measurement.", "With spin–orbit coupling a gap in r²SCAN+rVV10 is usually too narrow, so it needn't be nearer the real one than the gap without."], "structure": {"cell": {"a": 7.053, "b": 11.616, "c": 6.919, "beta": 107.86}, "sites": [["Na", "2a", 0, 0, 0], ["Pa", "2d", 0, 0.5, 0.5], ["Br", "4i", 0.2513, 0, 0.7282], ["Br", "8j", 0.2243, 0.3347, 0.7426]], "relaxed_in": "r²SCAN+rVV10", "starting_structure": "a calculated one from the Alexandria database"}, "values": {"mean_charges_e": {"Na": 0.88, "Pa": 2.44, "Br": -0.55}, "mean_basin_volumes_Å3": {"Na": 9.6, "Pa": 18.9, "Br": 39.8}}, "ground_state": {"method": "r²SCAN+rVV10", "program": "our DFT code", "energy_above_hull_meV_per_atom": 0, "magnetic_order": "none"}, "run_times": {"this_property": ["Our DFT code, r²SCAN+rVV10 single point with Bader charges (8 atoms, 160 k-points): 99 s on 4 vCPUs (Intel Xeon)."]}}